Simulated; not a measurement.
{"formula": "In2ThSnTe4", "space_group": "P2/m", "property": "band gap", "method": {"name": "HSE06, without phonons or spin–orbit coupling, but for the values that name the coupling", "program": "dft", "known_error": "In our tests on 27 semiconductors to which it gave under 1 eV, HSE06 missed the measured gap by 0.2 eV on average."}, "notes": ["The change that spin–orbit coupling makes to the gap is from HSE06 made self-consistent with it.", "Coordinates of k are in the reciprocal axes of the conventional cell."], "values": {"band_gap_eV": 0.57, "gap_type": "indirect", "valence_top_at": "zone-boundary point k = (0, 0, 0.5)", "conduction_bottom_at": "Γ", "least_direct_gap_eV": 0.62, "least_direct_gap_at": "zone-boundary point k = (0.5, 0, −0.5)", "band_gap_with_spin_orbit_eV": 0.54, "least_direct_gap_with_spin_orbit_eV": 0.59}, "structure": {"cell": {"a": 7.862, "b": 4.513, "c": 8.245, "beta": 107.96}, "sites": [["In", "1a", 0, 0, 0], ["In", "1e", 0.5, 0.5, 0], ["Th", "1f", 0, 0.5, 0.5], ["Sn", "1g", 0.5, 0, 0.5], ["Te", "2m", 0.2379, 0, 0.7283], ["Te", "2n", 0.2496, 0.5, 0.2717]], "relaxed_in": "r²SCAN+rVV10", "starting_structure": "a calculated one from the Alexandria database"}, "ground_state": {"method": "r²SCAN+rVV10", "program": "dft", "energy_above_hull_meV_per_atom": 94, "band_gap_eV": 0.45, "band_gap_with_spin_orbit_eV": 0.44, "magnetic_order": "none"}, "notes_on_the_results": {"notes": ["The coupling changes the ground state's gap by at most a third, and on average narrows its direct gaps by under a third of the least one, so the bands are taken not to be inverted by it."]}, "run_times": {"this_property": ["HSE06 single point with band energies, 3 runs (8 atoms): from 21 s (18 k-points, bands at 7 k-points) to 36 s (54 k-points, bands at 6 k-points) on 16 vCPUs (Intel Xeon), summing to 89 s.", "HSE06+SOC single point with band energies (8 atoms, 45 k-points, bands at 3 k-points): 2.5 min on 32 vCPUs (Intel Xeon).", "Together these used 1.7 vCPU-hours."]}}